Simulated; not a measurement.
{"formula": "K2Dy2PaS6", "space_group": "C2/m", "property": "relaxed structure and formation energy", "method": {"name": "r²SCAN+rVV10", "program": "our DFT code", "known_error": "On compounds of Pa to Cm in our tests, with or without rVV10, it missed over 50 measured formation enthalpies by 0.07 to 0.08 eV per atom and 147 volumes by 2.2% on average. Its competing phases and elements may have used any of our builds. Put on one zero, their energies agreed within 0.13 meV per atom in nine of ten, but about one magnetic run in fifty ended in another state."}, "notes": ["A learned potential took the relaxation's first steps, and DFT finished it. No distortion of lower symmetry was looked for, except any that an order of spins or orbitals brings, so the crystal may be unstable against one.", "The values with spin–orbit coupling rest on a further run, with no atom moved and the spins started along c. All the others leave it out. With Pa to Cm we haven't tested the coupling's effect on the formation energy against measurement, and it can differ much between functionals and between programs.", "The hull is built from a list of measured and predicted phases of these elements, in the same method. Most of those were relaxed by a learned potential and then loosely by DFT, which in a few left the potential's cell as it was.", "A label such as S1 counts that element's sites, in the structure's order.", "Our list of phases has no other structure of this formula, so none was compared.", "Few compounds of Pa have been made, so a missing competing phase is likelier than usual.", "Dy is calculated as trivalent, with its 4f electrons held in the core, so their moment and levels are left out. Its PAW file is pslibrary's, regenerated with an added f projector that was set by agreement with VASP.", "Holding 4f in the core leaves false steps in formation energy from one lanthanide to the next. The energy above the hull mostly cancels these steps. A frozen 4f shell overstates the lanthanides' contraction. In our r²SCAN tests against measured cells, insulators' volumes were typically 2% too large with Pr or Nd and 1 to 2% too small with Dy to Tm, against 0.5% too large with Y, La or Lu.", "A partly filled 5f shell has several states in r²SCAN, and a calculation can end in one that is up to 0.1 eV per atom above the lowest, with another gap and another ranking of the magnetic orders.", "The moments on protactinium are the spins alone, without the orbital moment, which opposes the spin and is usually as large or larger. The real moments on protactinium, and their order, may be quite different, or they may vanish.", "Protactinium has no stable isotope, so this crystal is radioactive.", "In our tests on compounds of Th, Pa and U, spin–orbit coupling's change in the formation energy was up to 0.08 eV per atom more positive in VASP than in our DFT code.", "Its values with spin–orbit coupling are our DFT code's without it, plus the changes that VASP finds in r²SCAN, since our DFT code can't add it with our PAW files that hold 4f electrons in the core.", "r²SCAN+rVV10 can choose the wrong magnetic order, or give one to a crystal that really has none."], "caution": "Some of these results are doubtful; see the notes after them.", "structure": {"cell": {"a": 6.946, "b": 12.031, "c": 7.736, "beta": 107.53}, "sites": [["K", "4g", 0, 0.1681, 0], ["Dy", "4h", 0, 0.334, 0.5], ["Pa", "2c", 0, 0, 0.5], ["S", "4i", 0.2639, 0, 0.3001], ["S", "8j", 0.232, 0.1671, 0.6995]], "relaxed_in": "r²SCAN+rVV10", "before_relaxation": {"source": "a calculated one from the Alexandria database", "space_group": "C2/m", "cell": {"a": 6.982, "b": 12.071, "c": 7.892, "beta": 107.36}, "sites": [["K", "4g", 0, 0.1684, 0], ["Dy", "4h", 0, 0.3339, 0.5], ["Pa", "2c", 0, 0, 0.5], ["S", "4i", 0.2618, 0, 0.3043], ["S", "8j", 0.2297, 0.166, 0.6959]]}}, "values": {"formation_energy_eV_per_atom": -2.106, "energy_above_hull_meV_per_atom": 26, "band_gap_eV": 0.64, "gap_is_direct": false, "least_direct_gap_eV": 0.68, "density_g_per_cm3": 4.45, "volume_Å3_per_atom": 28.02, "magnetic_order_without_4f_moments": "ferromagnetic", "kind_of_order_is_decided_in_this_method": false, "net_moment_without_4f_moments_μB_per_formula_unit": 1.0, "formation_energy_with_spin_orbit_eV_per_atom": -2.092, "band_gap_with_spin_orbit_eV": 0.56, "dimensions_of_bonding": 3, "is_polar": false, "nearest_neighbours_Å": {"Pa–S": 2.73, "Dy–S": 2.74, "K–S": 3.19}, "neighbours": {"K": "6 S (2 at 3.19, 2 at 3.20 and 2 at 3.21 Å) [KS₆ octahedron, angles 77 to 103°]", "Dy": "6 S (2 at 2.74 and 4 at 2.75 Å) [DyS₆ octahedron, angles 86 to 94°]", "Pa": "6 S (2 at 2.73 and 4 at 2.74 Å) [PaS₆ octahedron, angles 86 to 94°]", "S1": "1 Pa at 2.73 Å, 2 Dy at 2.75 Å and 2 K at 3.21 Å", "S2": "2 Dy at 2.74 and 2.75 Å, 1 Pa at 2.74 Å and 2 K at 3.19 and 3.20 Å"}, "shortest_distances_of_other_pairs_Å": {"K–K": 3.99, "Dy–Dy": 3.99}, "lowest_mixture_of_other_formulas": [{"formula": "KDyS2", "space_group": "R-3m", "share_of_atoms": 0.727, "formation_energy_eV_per_atom": -2.206, "structure_is_from": "the Materials Project"}, {"formula": "PaS2", "space_group": "P-62m", "share_of_atoms": 0.273, "formation_energy_eV_per_atom": -1.935, "structure_is_by_analogy": true}], "energy_above_that_mixture_meV_per_atom": 26}, "notes_on_the_results": {"notes": ["Through its 6 S, Dy shares edges with 3 Dy and 3 Pa. Through its 6 S, Pa shares edges with 6 Dy. That count leaves out K.", "The formation energy is relative to bcc K, hcp Dy (taken without spin, though weak 5d moments would lower that metal by about 20 meV per atom in r²SCAN with 4f frozen), tetragonal Pa and orthorhombic S₈.", "The magnetic order is undecided, since the lowest states are too close to rank with confidence.", "The band gap is indirect, from Γ to the zone-boundary point k = (0.5, 0.5, −0.5). Both edges of the gap belong to the majority spin. The least direct gap within one spin lies at the zone-boundary point k = (0, 1, 0). r²SCAN puts the filled 5f levels of protactinium too high and the empty ones too low, so the real gap may be much wider than r²SCAN's. Here k is in the reciprocal axes of the conventional cell.", "In VASP's r²SCAN, the gap with spin–orbit coupling is 0.65 eV, against 0.73 eV without it."]}, "run_times": {"relaxation_and_ground_state": ["The learned potential PET-OMat, first guess at the structure, which DFT may not use (11 atoms): 16 s on 4 vCPUs (AMD EPYC).", "Our DFT code, r²SCAN+rVV10 single point, 5 runs (11 atoms): from 7 s (36 k-points, light settings) to 49 s (32 k-points, spin-polarised) on 4 vCPUs (Intel Xeon), summing to 98 s.", "Our DFT code, r²SCAN+rVV10 single point, 11 runs (spin-polarised): from 9 s (22 atoms, 18 k-points, light settings) to 43 s (11 atoms, 160 k-points) on 16 vCPUs (Intel Xeon), summing to 4.0 min.", "Our DFT code, r²SCAN+rVV10 relaxation (11 atoms, 63 k-points, spin-polarised, 5 steps): 22 s on 16 vCPUs (Intel Xeon).", "Our DFT code, r²SCAN+rVV10 single point with band energies, 2 runs (11 atoms, 160 k-points, spin-polarised): 33 s (bands at 17 k-points) and 59 s (bands at 129 k-points) on 16 vCPUs (Intel Xeon)."]}}